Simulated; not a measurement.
{"series": "A molecule breaks one of a surface atom's bonds (the etchant: HCl; the surface: α-quartz SiO₂(0001) with 9.7 geminal silanols per nm²; the site: 1; the bond: to *O (a back bond); the atom's end groups: Cl₃; the atom's bonds to the solid: 1; the earlier steps: 1 × HCl)", "what_changes": "the proton's relay", "about": "These values are gathered from the members' own records, and the series may have further members that aren't given here. A pair of members is compared in the methods that have both. The methods disagree on it if two put it in opposite orders, each by more than any stated margin, and it's otherwise too close to tell if one is within that margin. Signs are counted likewise. A percentage is null where the mean size is within the margin. Agreement between methods doesn't show that they're right.", "quantities": [{"quantity": "the barrier from the lowest earlier minimum on the surface to the saddle, in eV", "methods_and_checks": ["Plane-wave PAW DFT on slabs in VASP 6.6.1, with no zero-point terms. A learned potential proposed the structures, r²SCAN+rVV10 converged them, and any other method is a single point on those. Where 17 saddles from the same search were set against experiments, mostly for small molecules on silicon and metals, r²SCAN+rVV10's energy from the gas was off by 0.38 eV on average (70% of their mean size), and too low in 16. Against seven measured activation energies of eliminations from silanes, halodisilanes and germanes in the gas, r²SCAN+rVV10 with zero-point terms was off by 0.18 eV on average (8%), and missed our mark on the changes between like reactions (0.28 eV off, or about 100% of their mean size). On those molecules ωB97M-V (7%) and CCSD(T) (5%) met our marks. The highest step of one atom's removal didn't predict the measured activation energies of eight whole etches of Si and SiO₂, and missed our mark. Three of those, all by halogens or their atoms, had a stage for which no path to a stable product was found, and the other five were off by 0.8 eV on average (about 80%). These checks, and any counts of repeated searches, are from calculations in our DFT code, another code. The quickest 26 of 28 steps that were searched afresh in both codes had the same sort of outcome, though in one a search found only a part of the path. Their r²SCAN+rVV10 barriers and other energies differed by a mean 0.018 eV (under 2%), and by at most 0.05 eV but for two reaction energies (0.13 and 0.28 eV), whose searches probably found different products. The other 2 weren't compared. RPBE has no dispersion term, so can put a state that dispersion binds, as it does a large adsorbed molecule, far too high. The methods' agreement is therefore also counted without it. A value “on a cluster” is a hybrid's on the slab, corrected to the named method on a cluster that is cut from it, and so isn't independent of that hybrid's."], "members": [{"member": "H₂O", "note": "Its own record lists a doubt. In its adsorbed complex a proton is shared or has passed to a base.", "r²SCAN+rVV10": 1.4, "CCSD(T) on a cluster": 1.45, "HSE06-D3(BJ)": 1.49, "rev-vdW-DF2": 1.35, "RPBE": 1.52, "ωB97M-V on a cluster": 1.44}, {"member": "none", "note": "Its own record lists a doubt.", "r²SCAN+rVV10": 2.23, "CCSD(T) on a cluster": 2.51, "HSE06-D3(BJ)": 2.27, "rev-vdW-DF2": 2.08, "RPBE": 2.53, "ωB97M-V on a cluster": 2.39}], "agreement": {"margin": 0.03, "all methods but CCSD(T) on a cluster and RPBE and ωB97M-V on a cluster": {"on_each_member's_sign": {"agree": 2, "disagree": 0}, "on_each_pair's_order": {"agree": 1, "disagree": 0}}, "all methods": {"on_each_member's_sign": {"agree": 2, "disagree": 0}, "on_each_pair's_order": {"agree": 1, "disagree": 0}}, "HSE06-D3(BJ) against r²SCAN+rVV10": {"on_each_member's_sign": {"agree": 2, "disagree": 0}, "on_each_pair's_order": {"agree": 1, "disagree": 0}, "mean_difference": 0.065, "mean_absolute_difference_as_percent_of_the_mean_size": 3.6, "mean_absolute_difference_in_changes_between_members_as_percent_of_their_mean_size": 6.0}, "rev-vdW-DF2 against r²SCAN+rVV10": {"on_each_member's_sign": {"agree": 2, "disagree": 0}, "on_each_pair's_order": {"agree": 1, "disagree": 0}, "mean_difference": -0.1, "mean_absolute_difference_as_percent_of_the_mean_size": 5.5, "mean_absolute_difference_in_changes_between_members_as_percent_of_their_mean_size": 12.0}, "CCSD(T) on a cluster against r²SCAN+rVV10": {"on_each_member's_sign": {"agree": 2, "disagree": 0}, "on_each_pair's_order": {"agree": 1, "disagree": 0}, "mean_difference": 0.165, "mean_absolute_difference_as_percent_of_the_mean_size": 9.1, "mean_absolute_difference_in_changes_between_members_as_percent_of_their_mean_size": 27.7}, "RPBE against r²SCAN+rVV10": {"on_each_member's_sign": {"agree": 2, "disagree": 0}, "on_each_pair's_order": {"agree": 1, "disagree": 0}, "mean_difference": 0.21, "mean_absolute_difference_as_percent_of_the_mean_size": 11.6, "mean_absolute_difference_in_changes_between_members_as_percent_of_their_mean_size": 21.7}, "ωB97M-V on a cluster against r²SCAN+rVV10": {"on_each_member's_sign": {"agree": 2, "disagree": 0}, "on_each_pair's_order": {"agree": 1, "disagree": 0}, "mean_difference": 0.1, "mean_absolute_difference_as_percent_of_the_mean_size": 5.5, "mean_absolute_difference_in_changes_between_members_as_percent_of_their_mean_size": 14.5}}}, {"quantity": "the largest rise on the whole way from the reactants to the products, any desorption included, in eV", "methods_and_checks": ["Plane-wave PAW DFT on slabs in VASP 6.6.1, with no zero-point terms. A learned potential proposed the structures, r²SCAN+rVV10 converged them, and any other method is a single point on those. Where 17 saddles from the same search were set against experiments, mostly for small molecules on silicon and metals, r²SCAN+rVV10's energy from the gas was off by 0.38 eV on average (70% of their mean size), and too low in 16. Against seven measured activation energies of eliminations from silanes, halodisilanes and germanes in the gas, r²SCAN+rVV10 with zero-point terms was off by 0.18 eV on average (8%), and missed our mark on the changes between like reactions (0.28 eV off, or about 100% of their mean size). On those molecules ωB97M-V (7%) and CCSD(T) (5%) met our marks. The highest step of one atom's removal didn't predict the measured activation energies of eight whole etches of Si and SiO₂, and missed our mark. Three of those, all by halogens or their atoms, had a stage for which no path to a stable product was found, and the other five were off by 0.8 eV on average (about 80%). These checks, and any counts of repeated searches, are from calculations in our DFT code, another code. The quickest 26 of 28 steps that were searched afresh in both codes had the same sort of outcome, though in one a search found only a part of the path. Their r²SCAN+rVV10 barriers and other energies differed by a mean 0.018 eV (under 2%), and by at most 0.05 eV but for two reaction energies (0.13 and 0.28 eV), whose searches probably found different products. The other 2 weren't compared. RPBE has no dispersion term, so can put a state that dispersion binds, as it does a large adsorbed molecule, far too high. The methods' agreement is therefore also counted without it. A value “on a cluster” is a hybrid's on the slab, corrected to the named method on a cluster that is cut from it, and so isn't independent of that hybrid's."], "members": [{"member": "H₂O", "note": "Its own record lists a doubt. In its adsorbed complex a proton is shared or has passed to a base. It includes the relay's own desorption.", "r²SCAN+rVV10": 1.52, "CCSD(T) on a cluster": 1.5, "HSE06-D3(BJ)": 1.49, "rev-vdW-DF2": 1.36, "RPBE": 1.52, "ωB97M-V on a cluster": 1.5}, {"member": "none", "note": "Its own record lists a doubt.", "r²SCAN+rVV10": 2.23, "CCSD(T) on a cluster": 2.51, "HSE06-D3(BJ)": 2.27, "rev-vdW-DF2": 2.08, "RPBE": 2.53, "ωB97M-V on a cluster": 2.39}], "agreement": {"margin": 0.03, "all methods but CCSD(T) on a cluster and RPBE and ωB97M-V on a cluster": {"on_each_member's_sign": {"agree": 2, "disagree": 0}, "on_each_pair's_order": {"agree": 1, "disagree": 0}}, "all methods": {"on_each_member's_sign": {"agree": 2, "disagree": 0}, "on_each_pair's_order": {"agree": 1, "disagree": 0}}, "HSE06-D3(BJ) against r²SCAN+rVV10": {"on_each_member's_sign": {"agree": 2, "disagree": 0}, "on_each_pair's_order": {"agree": 1, "disagree": 0}, "mean_difference": 0.005, "mean_absolute_difference_as_percent_of_the_mean_size": 1.9, "mean_absolute_difference_in_changes_between_members_as_percent_of_their_mean_size": 9.9}, "rev-vdW-DF2 against r²SCAN+rVV10": {"on_each_member's_sign": {"agree": 2, "disagree": 0}, "on_each_pair's_order": {"agree": 1, "disagree": 0}, "mean_difference": -0.155, "mean_absolute_difference_as_percent_of_the_mean_size": 8.3, "mean_absolute_difference_in_changes_between_members_as_percent_of_their_mean_size": 1.4}, "CCSD(T) on a cluster against r²SCAN+rVV10": {"on_each_member's_sign": {"agree": 2, "disagree": 0}, "on_each_pair's_order": {"agree": 1, "disagree": 0}, "mean_difference": 0.13, "mean_absolute_difference_as_percent_of_the_mean_size": 8.0, "mean_absolute_difference_in_changes_between_members_as_percent_of_their_mean_size": 42.3}, "RPBE against r²SCAN+rVV10": {"on_each_member's_sign": {"agree": 2, "disagree": 0}, "on_each_pair's_order": {"agree": 1, "disagree": 0}, "mean_difference": 0.15, "mean_absolute_difference_as_percent_of_the_mean_size": 8.0, "mean_absolute_difference_in_changes_between_members_as_percent_of_their_mean_size": 42.3}, "ωB97M-V on a cluster against r²SCAN+rVV10": {"on_each_member's_sign": {"agree": 2, "disagree": 0}, "on_each_pair's_order": {"agree": 1, "disagree": 0}, "mean_difference": 0.07, "mean_absolute_difference_as_percent_of_the_mean_size": 4.8, "mean_absolute_difference_in_changes_between_members_as_percent_of_their_mean_size": 25.4}}}, {"quantity": "the saddle's energy from the gas, in eV", "methods_and_checks": ["Plane-wave PAW DFT on slabs in VASP 6.6.1, with no zero-point terms. A learned potential proposed the structures, r²SCAN+rVV10 converged them, and any other method is a single point on those. Where 17 saddles from the same search were set against experiments, mostly for small molecules on silicon and metals, r²SCAN+rVV10's energy from the gas was off by 0.38 eV on average (70% of their mean size), and too low in 16. Against seven measured activation energies of eliminations from silanes, halodisilanes and germanes in the gas, r²SCAN+rVV10 with zero-point terms was off by 0.18 eV on average (8%), and missed our mark on the changes between like reactions (0.28 eV off, or about 100% of their mean size). On those molecules ωB97M-V (7%) and CCSD(T) (5%) met our marks. The highest step of one atom's removal didn't predict the measured activation energies of eight whole etches of Si and SiO₂, and missed our mark. Three of those, all by halogens or their atoms, had a stage for which no path to a stable product was found, and the other five were off by 0.8 eV on average (about 80%). These checks, and any counts of repeated searches, are from calculations in our DFT code, another code. The quickest 26 of 28 steps that were searched afresh in both codes had the same sort of outcome, though in one a search found only a part of the path. Their r²SCAN+rVV10 barriers and other energies differed by a mean 0.018 eV (under 2%), and by at most 0.05 eV but for two reaction energies (0.13 and 0.28 eV), whose searches probably found different products. The other 2 weren't compared. RPBE has no dispersion term, so can put a state that dispersion binds, as it does a large adsorbed molecule, far too high. The methods' agreement is therefore also counted without it. A value “on a cluster” is a hybrid's on the slab, corrected to the named method on a cluster that is cut from it, and so isn't independent of that hybrid's."], "members": [{"member": "H₂O", "note": "Its own record lists a doubt. In its adsorbed complex a proton is shared or has passed to a base.", "r²SCAN+rVV10": 0.23, "CCSD(T) on a cluster": 0.57, "HSE06-D3(BJ)": 0.38, "rev-vdW-DF2": 0.24, "RPBE": 1.18, "ωB97M-V on a cluster": 0.44}, {"member": "none", "note": "Its own record lists a doubt.", "r²SCAN+rVV10": 1.85, "CCSD(T) on a cluster": 2.17, "HSE06-D3(BJ)": 1.92, "rev-vdW-DF2": 1.75, "RPBE": 2.54, "ωB97M-V on a cluster": 2.05}], "agreement": {"margin": 0.03, "all methods but CCSD(T) on a cluster and RPBE and ωB97M-V on a cluster": {"on_each_member's_sign": {"agree": 2, "disagree": 0}, "on_each_pair's_order": {"agree": 1, "disagree": 0}}, "all methods": {"on_each_member's_sign": {"agree": 2, "disagree": 0}, "on_each_pair's_order": {"agree": 1, "disagree": 0}}, "HSE06-D3(BJ) against r²SCAN+rVV10": {"on_each_member's_sign": {"agree": 2, "disagree": 0}, "on_each_pair's_order": {"agree": 1, "disagree": 0}, "mean_difference": 0.11, "mean_absolute_difference_as_percent_of_the_mean_size": 10.6, "mean_absolute_difference_in_changes_between_members_as_percent_of_their_mean_size": 4.9}, "rev-vdW-DF2 against r²SCAN+rVV10": {"on_each_member's_sign": {"agree": 2, "disagree": 0}, "on_each_pair's_order": {"agree": 1, "disagree": 0}, "mean_difference": -0.045, "mean_absolute_difference_as_percent_of_the_mean_size": 5.3, "mean_absolute_difference_in_changes_between_members_as_percent_of_their_mean_size": 6.8}, "CCSD(T) on a cluster against r²SCAN+rVV10": {"on_each_member's_sign": {"agree": 2, "disagree": 0}, "on_each_pair's_order": {"agree": 1, "disagree": 0}, "mean_difference": 0.33, "mean_absolute_difference_as_percent_of_the_mean_size": 31.7, "mean_absolute_difference_in_changes_between_members_as_percent_of_their_mean_size": 1.2}, "RPBE against r²SCAN+rVV10": {"on_each_member's_sign": {"agree": 2, "disagree": 0}, "on_each_pair's_order": {"agree": 1, "disagree": 0}, "mean_difference": 0.82, "mean_absolute_difference_as_percent_of_the_mean_size": 78.8, "mean_absolute_difference_in_changes_between_members_as_percent_of_their_mean_size": 16.0}, "ωB97M-V on a cluster against r²SCAN+rVV10": {"on_each_member's_sign": {"agree": 2, "disagree": 0}, "on_each_pair's_order": {"agree": 1, "disagree": 0}, "mean_difference": 0.205, "mean_absolute_difference_as_percent_of_the_mean_size": 19.7, "mean_absolute_difference_in_changes_between_members_as_percent_of_their_mean_size": 0.6}}}, {"quantity": "the adsorption energy, in eV", "methods_and_checks": ["Plane-wave PAW DFT on slabs in VASP 6.6.1, with no zero-point terms. A learned potential proposed the structures, r²SCAN+rVV10 converged them, and any other method is a single point on those. Where 17 saddles from the same search were set against experiments, mostly for small molecules on silicon and metals, r²SCAN+rVV10's energy from the gas was off by 0.38 eV on average (70% of their mean size), and too low in 16. Against seven measured activation energies of eliminations from silanes, halodisilanes and germanes in the gas, r²SCAN+rVV10 with zero-point terms was off by 0.18 eV on average (8%), and missed our mark on the changes between like reactions (0.28 eV off, or about 100% of their mean size). On those molecules ωB97M-V (7%) and CCSD(T) (5%) met our marks. The highest step of one atom's removal didn't predict the measured activation energies of eight whole etches of Si and SiO₂, and missed our mark. Three of those, all by halogens or their atoms, had a stage for which no path to a stable product was found, and the other five were off by 0.8 eV on average (about 80%). These checks, and any counts of repeated searches, are from calculations in our DFT code, another code. The quickest 26 of 28 steps that were searched afresh in both codes had the same sort of outcome, though in one a search found only a part of the path. Their r²SCAN+rVV10 barriers and other energies differed by a mean 0.018 eV (under 2%), and by at most 0.05 eV but for two reaction energies (0.13 and 0.28 eV), whose searches probably found different products. The other 2 weren't compared. RPBE has no dispersion term, so can put a state that dispersion binds, as it does a large adsorbed molecule, far too high. The methods' agreement is therefore also counted without it. A value “on a cluster” is a hybrid's on the slab, corrected to the named method on a cluster that is cut from it, and so isn't independent of that hybrid's."], "members": [{"member": "H₂O", "note": "Its own record lists a doubt. In its adsorbed complex a proton is shared or has passed to a base.", "r²SCAN+rVV10": -1.18, "CCSD(T) on a cluster": -0.88, "HSE06-D3(BJ)": -1.1, "rev-vdW-DF2": -1.1, "RPBE": -0.34, "ωB97M-V on a cluster": -1.0}, {"member": "none", "note": "Its own record lists a doubt.", "r²SCAN+rVV10": -0.38, "CCSD(T) on a cluster": -0.34, "HSE06-D3(BJ)": -0.35, "rev-vdW-DF2": -0.33, "RPBE": 0.02, "ωB97M-V on a cluster": -0.34}], "agreement": {"margin": 0.03, "all methods but CCSD(T) on a cluster and RPBE and ωB97M-V on a cluster": {"on_each_member's_sign": {"agree": 2, "disagree": 0}, "on_each_pair's_order": {"agree": 1, "disagree": 0}}, "all methods": {"on_each_member's_sign": {"agree": 1, "disagree": 0, "too_close_to_tell": 1}, "on_each_pair's_order": {"agree": 1, "disagree": 0}}, "HSE06-D3(BJ) against r²SCAN+rVV10": {"on_each_member's_sign": {"agree": 2, "disagree": 0}, "on_each_pair's_order": {"agree": 1, "disagree": 0}, "mean_difference": 0.055, "mean_absolute_difference_as_percent_of_the_mean_size": 7.1, "mean_absolute_difference_in_changes_between_members_as_percent_of_their_mean_size": 6.2}, "rev-vdW-DF2 against r²SCAN+rVV10": {"on_each_member's_sign": {"agree": 2, "disagree": 0}, "on_each_pair's_order": {"agree": 1, "disagree": 0}, "mean_difference": 0.065, "mean_absolute_difference_as_percent_of_the_mean_size": 8.3, "mean_absolute_difference_in_changes_between_members_as_percent_of_their_mean_size": 3.7}, "CCSD(T) on a cluster against r²SCAN+rVV10": {"on_each_member's_sign": {"agree": 2, "disagree": 0}, "on_each_pair's_order": {"agree": 1, "disagree": 0}, "mean_difference": 0.17, "mean_absolute_difference_as_percent_of_the_mean_size": 21.8, "mean_absolute_difference_in_changes_between_members_as_percent_of_their_mean_size": 32.5}, "RPBE against r²SCAN+rVV10": {"on_each_member's_sign": {"agree": 1, "disagree": 0, "too_close_to_tell": 1}, "on_each_pair's_order": {"agree": 1, "disagree": 0}, "mean_difference": 0.62, "mean_absolute_difference_as_percent_of_the_mean_size": 79.5, "mean_absolute_difference_in_changes_between_members_as_percent_of_their_mean_size": 55.0}, "ωB97M-V on a cluster against r²SCAN+rVV10": {"on_each_member's_sign": {"agree": 2, "disagree": 0}, "on_each_pair's_order": {"agree": 1, "disagree": 0}, "mean_difference": 0.11, "mean_absolute_difference_as_percent_of_the_mean_size": 14.1, "mean_absolute_difference_in_changes_between_members_as_percent_of_their_mean_size": 17.5}}}, {"quantity": "the reaction energy, in eV", "methods_and_checks": ["Plane-wave PAW DFT on slabs in VASP 6.6.1, with no zero-point terms. A learned potential proposed the structures, r²SCAN+rVV10 converged them, and any other method is a single point on those. Where 17 saddles from the same search were set against experiments, mostly for small molecules on silicon and metals, r²SCAN+rVV10's energy from the gas was off by 0.38 eV on average (70% of their mean size), and too low in 16. Against seven measured activation energies of eliminations from silanes, halodisilanes and germanes in the gas, r²SCAN+rVV10 with zero-point terms was off by 0.18 eV on average (8%), and missed our mark on the changes between like reactions (0.28 eV off, or about 100% of their mean size). On those molecules ωB97M-V (7%) and CCSD(T) (5%) met our marks. The highest step of one atom's removal didn't predict the measured activation energies of eight whole etches of Si and SiO₂, and missed our mark. Three of those, all by halogens or their atoms, had a stage for which no path to a stable product was found, and the other five were off by 0.8 eV on average (about 80%). These checks, and any counts of repeated searches, are from calculations in our DFT code, another code. The quickest 26 of 28 steps that were searched afresh in both codes had the same sort of outcome, though in one a search found only a part of the path. Their r²SCAN+rVV10 barriers and other energies differed by a mean 0.018 eV (under 2%), and by at most 0.05 eV but for two reaction energies (0.13 and 0.28 eV), whose searches probably found different products. The other 2 weren't compared. RPBE has no dispersion term, so can put a state that dispersion binds, as it does a large adsorbed molecule, far too high. The methods' agreement is therefore also counted without it. A value “on a cluster” is a hybrid's on the slab, corrected to the named method on a cluster that is cut from it, and so isn't independent of that hybrid's. A relay comes back unchanged, so it can't change this energy. Any differences here only show which forms of the surface and the product each case's search found."], "members": [{"member": "H₂O", "note": "Its own record lists a doubt. In its adsorbed complex a proton is shared or has passed to a base.", "r²SCAN+rVV10": 0.09, "CCSD(T) on a cluster": 0.17, "HSE06-D3(BJ)": 0.07, "rev-vdW-DF2": -0.08, "RPBE": -1.29, "ωB97M-V on a cluster": 0.12}, {"member": "none", "note": "Its own record lists a doubt.", "r²SCAN+rVV10": 0.09, "CCSD(T) on a cluster": 0.16, "HSE06-D3(BJ)": 0.06, "rev-vdW-DF2": -0.08, "RPBE": -1.29, "ωB97M-V on a cluster": 0.11}], "agreement": {"margin": 0.03, "all methods but CCSD(T) on a cluster and RPBE and ωB97M-V on a cluster": {"on_each_member's_sign": {"agree": 0, "disagree": 2}, "on_each_pair's_order": {"agree": 0, "disagree": 0, "too_close_to_tell": 1}}, "all methods": {"on_each_member's_sign": {"agree": 0, "disagree": 2}, "on_each_pair's_order": {"agree": 0, "disagree": 0, "too_close_to_tell": 1}}, "HSE06-D3(BJ) against r²SCAN+rVV10": {"on_each_member's_sign": {"agree": 2, "disagree": 0}, "on_each_pair's_order": {"agree": 0, "disagree": 0, "too_close_to_tell": 1}, "mean_difference": -0.025, "mean_absolute_difference_as_percent_of_the_mean_size": 27.8, "mean_absolute_difference_in_changes_between_members_as_percent_of_their_mean_size": null}, "rev-vdW-DF2 against r²SCAN+rVV10": {"on_each_member's_sign": {"agree": 0, "disagree": 2}, "on_each_pair's_order": {"agree": 0, "disagree": 0, "too_close_to_tell": 1}, "mean_difference": -0.17, "mean_absolute_difference_as_percent_of_the_mean_size": 188.9, "mean_absolute_difference_in_changes_between_members_as_percent_of_their_mean_size": null}, "CCSD(T) on a cluster against r²SCAN+rVV10": {"on_each_member's_sign": {"agree": 2, "disagree": 0}, "on_each_pair's_order": {"agree": 0, "disagree": 0, "too_close_to_tell": 1}, "mean_difference": 0.075, "mean_absolute_difference_as_percent_of_the_mean_size": 83.3, "mean_absolute_difference_in_changes_between_members_as_percent_of_their_mean_size": null}, "RPBE against r²SCAN+rVV10": {"on_each_member's_sign": {"agree": 0, "disagree": 2}, "on_each_pair's_order": {"agree": 0, "disagree": 0, "too_close_to_tell": 1}, "mean_difference": -1.38, "mean_absolute_difference_as_percent_of_the_mean_size": 1533.3, "mean_absolute_difference_in_changes_between_members_as_percent_of_their_mean_size": null}, "ωB97M-V on a cluster against r²SCAN+rVV10": {"on_each_member's_sign": {"agree": 2, "disagree": 0}, "on_each_pair's_order": {"agree": 0, "disagree": 0, "too_close_to_tell": 1}, "mean_difference": 0.025, "mean_absolute_difference_as_percent_of_the_mean_size": 27.8, "mean_absolute_difference_in_changes_between_members_as_percent_of_their_mean_size": null}}}]}